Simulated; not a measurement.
{"formula": "EuZrSe3", "space_group": "Pnma", "property": "Bader charges", "method": {"name": "r²SCAN, with Bader's analysis of the density", "program": "our DFT code", "known_error": "In our tests on over 100 crystals, our DFT code's and VASP's mean charges of an element differed by 0.01 e in the median, and by about 0.3 e at most, in perchlorates, where our DFT code's match a calculation with all the electrons."}, "notes": ["Sites are numbered by element in the order of the structure's list, and are given only where an element's atoms differ by 0.05 e or more.", "A Bader charge is not an oxidation state: in a salt it's usually smaller, and in an alloy it also counts how the atoms share the space.", "Our own script averages the atoms' charges, and gives any maximum of the density on a bond between two like atoms of a non-metal or metalloid to those atoms.", "Electrons between the atoms, as in an electride, count as an atom's unless the density has a maximum there.", "The remaining notes are on the crystal's structure and ground state.", "r²SCAN can make the volume of a compound of divalent Eu 5% too small.", "r²SCAN can choose the wrong magnetic order in a metal."], "caution": "The crystal's structure or ground state is in some doubt; see the notes after the results.", "values": {"mean_charges_e": {"Eu": 1.53, "Zr": 2.03, "Se": -1.18}, "charges_of_unlike_sites_e": {"Se1": -1.22, "Se2": -1.2, "Se3": -1.14}, "mean_basin_volumes_Å3": {"Eu": 20.5, "Zr": 13.5, "Se": 30.9}}, "structure": {"cell": {"a": 8.949, "b": 3.961, "c": 14.302}, "sites": [["Eu", "4c", 0.0581, 0.25, 0.179], ["Zr", "4c", 0.3264, 0.25, 0.946], ["Se", "4c", 0.2057, 0.25, 0.7807], ["Se", "4c", 0.3427, 0.25, 0.5188], ["Se", "4c", 0.4861, 0.25, 0.1092]], "relaxed_in": "r²SCAN", "starting_structure": "a measured one from the Crystallography Open Database"}, "ground_state": {"method": "r²SCAN", "program": "our DFT code", "energy_above_hull_meV_per_atom": 8, "magnetic_order": "antiferromagnetic", "kind_of_order_is_decided_in_this_method": false}, "notes_on_the_results": {"notes": ["The remaining notes are on the crystal's structure and ground state.", "The magnetic order is undecided, since the lowest states are too close to rank with confidence.", "r²SCAN puts europium's filled 4f states too high, which often closes a gap. In that functional the crystal's electrons nearly fill whole bands, so the real one may well be a semiconductor."]}, "run_times": {"this_property": ["Our DFT code, r²SCAN single point with Bader charges (20 atoms, 168 k-points, spin-polarised): 5.8 min on 16 vCPUs (AMD EPYC)."]}}